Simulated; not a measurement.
{"formula": "Ca3AsN", "space_group": "Pnma", "property": "point defect", "of": {"defect": "Li on Ca's site", "site": ["Ca", "8d", 0.2186, 0.0204, 0.7186]}, "method": {"name": "HSE06 supercell at one k-point, with the atoms held where r²SCAN left them after a search in PBEsol, and corrected for its size", "program": "VASP 6.6.1, with our DFT code for the band gap and the permittivities, and pydefect 0.10.1 for the correction"}, "notes": ["Charges from +1 to −1 were calculated, in a supercell of 60 atoms whose images lie 9.5 Å apart. There, at one mean-value k-point, away from Γ, VASP relaxed twelve defect structures with PBEsol, and then, with r²SCAN, the best at each charge that the defect held. A relaxation stops, often at its first step in the second functional, once it is predicted to gain under 4 meV more in the first or 8 meV in the second, and that gain is counted. One that runs out of steps may have up to 50 meV left. The size correction (after Kumagai and Oba) uses a static permittivity of 23 to 26 by axis. Of two sites it is on the one that is lowest at a charge of −1, by 0.04 eV in PBEsol. Its other charges were started only there, and on another site its levels may differ.", "Only the nearest neighbours are listed, so longer bonds may be left out.", "A shallow level's depth isn't the hybrid's own, since the model takes its mass and permittivity from the study in r²SCAN.", "The remaining notes are on the crystal's structure and ground state.", "The gap in r²SCAN is typically 20 to 30% too narrow, by our tests."], "caution": "Some of these results are doubtful; see the notes after them.", "values": {"host_band_gap_eV": 1.7, "stable_charges": [0, -1], "transition_levels": [{"charges": "0/-1", "above_valence_band_eV": 0.0, "below_conduction_band_eV": 1.7, "kind": "shallow acceptor"}]}, "structure": {"cell": {"a": 6.699, "b": 9.502, "c": 6.701}, "sites": [["Ca", "4c", 0.0062, 0.25, 0.0396], ["Ca", "8d", 0.2186, 0.0204, 0.7186], ["As", "4c", 0.4834, 0.25, -0.0019], ["N", "4a", 0, 0, 0]], "relaxed_in": "r²SCAN", "starting_structure": "a measured one from the Crystallography Open Database"}, "ground_state": {"method": "r²SCAN", "program": "our DFT code", "energy_above_hull_meV_per_atom": 0, "magnetic_order": "none"}, "notes_on_the_results": {"notes": ["VASP then ran HSE06 on two of the defect's structures and on the perfect cell, with the atoms held. Those are the states that were stable in r²SCAN or might become so, and the hybrid hasn't tested any other charge. The valence-band top is the perfect cell's highest level, moved by r²SCAN's step from its k-point to the true top, and the gap of 1.7 eV is HSE06's by our DFT code.", "As the Fermi level rises through the gap, the defect's charge goes from 0 to −1. (0/−1) is shallow: no deeper state of its hole was found, and a hydrogen-like model with a calculated band mass of 0.41 free-electron masses binds it by under 0.01 eV. No positive state was found to be stable in the gap.", "Counting from the valence-band top, the study from r²SCAN's energies, in the same gap, has (0/−1) shallow, under 0.01 eV from the valence-band top by a hydrogen-like model.", "At a charge of −1, it has 2 N at 2.39 Å and 3 As at 2.98 to 3.57 Å, where Ca had 2 N at 2.40 Å and 3 As at 3.06 to 3.38 Å.", "In HSE06 some of the charge is in a band at a charge of 0, so that state is left out.", "These further numbers aren't settled. A state at a charge of 0 isn't counted, since some of the charge is in a band. If it is counted, then by HSE06's own states, at 0 and −1, (0/−1) lies 0.06 eV inside the valence band. The energy of so spread a hole depends on the cell. At its one k-point, the perfect crystal's highest filled level lies 0.30 eV below the valence-band top, and the hole gains up to 0.10 eV by exchange with itself."], "on_the_method": {"known_error": "Only two deep acceptors' levels were checked, which were 0.06 and 0.13 eV deeper than measured."}}, "run_times": {"this_property": ["Our DFT code, r²SCAN single point (20 atoms, 24 k-points): 12 s on 4 vCPUs (Intel Xeon).", "Our DFT code, HSE06 single point (20 atoms, 32 k-points): 69 s on 32 vCPUs (Intel Xeon).", "Our DFT code, r²SCAN single point with band energies (20 atoms, 54 k-points, bands at 4 k-points): 23 s on 4 vCPUs (Intel Xeon).", "Our DFT code, r²SCAN DFPT Γ-point phonons, permittivity and Born charges with their ground state (20 atoms, 72 k-points, further k-points of its own for the field's response): 3.4 min on 16 vCPUs (AMD EPYC).", "pydefect, finite-size charge corrections, 14 runs: 2 to 3 s each on 4 vCPUs (AMD EPYC), summing to 34 s.", "Its runs, timed or not, include those on the perfect crystal, and the semilocal search for the defect's structures."]}}